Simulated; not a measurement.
{"formula": "Tl2Hg3Se4", "space_group": "C2/c", "property": "formation and cohesive energy", "units": {"formation energy": "eV per atom", "cohesive energy": "eV per atom"}, "notes": ["The measured volume is a single paper's, mostly at room temperature, and other papers' can differ from it by 1 or 2%.", "These energies are for 0 K, without zero-point motion, and without spin–orbit coupling unless their method names it.", "The starting structure is a measured one from the Crystallography Open Database, with 18 atoms in the primitive cell.", "A method without structure_from relaxed the crystal itself. Its time sums all of its runs on this crystal, with any search of magnetic orders. A method with structure_from starts from that ground state, whose runs its time leaves out, and so does one with relaxed_again_from, which then relaxes the crystal by its own method. Runs on elements and free atoms, which many crystals share, are mostly left out too. Machines differ, so like runs' times can differ severalfold. K-points are counted before symmetry."], "caution": "Some of these results are doubtful; see the notes after them.", "calculated": {"the local density approximation": [{"method": "LDA", "program": "our DFT code", "notes": ["Its PAW files were made for PBE, and in tests two programs' LDA formation energies typically differed by 0.01 eV per atom, and by 0.02 in oxides."], "values": {"formation energy": -0.224}, "volume_above_measured_percent": -6.0, "vCPU_hours": 0.52, "longest_run": "Our DFT code, LDA relaxation (18 atoms, 96 k-points, 2 steps): 35 s on 16 vCPUs (AMD EPYC)"}], "GGAs": [{"method": "AM05", "program": "VASP 6.6.1", "values": {"formation energy": -0.26}, "volume_above_measured_percent": 5.6}, {"method": "BLYP", "program": "our DFT code", "caution": "Some of these results are doubtful; see the notes after them.", "values": {"formation energy": -0.214}, "volume_above_measured_percent": 64.3, "vCPU_hours": 0.46, "longest_run": "Our DFT code, BLYP relaxation (18 atoms, 25 k-points, 15 steps): 33 s on 16 vCPUs (AMD EPYC)"}, {"method": "PBE", "program": "VASP 6.6.1", "values": {"formation energy": -0.272}, "volume_above_measured_percent": 16.5, "notes_on_the_results": {"notes": ["Its formation energy is from hcp Tl (space group P6_3/mmc), simple cubic Hg (space group Pm-3m, not its usual form) and trigonal Se (space group P3_121)."]}}, {"method": "PBE", "program": "our DFT code", "values": {"formation energy": -0.271}, "volume_above_measured_percent": 16.5, "vCPU_hours": 0.33, "longest_run": "Our DFT code, PBE single point (18 atoms, 25 k-points, spin-polarised): 25 s on 4 vCPUs (AMD EPYC)"}, {"method": "PBEsol", "program": "our DFT code", "values": {"formation energy": -0.245}, "volume_above_measured_percent": -0.5, "vCPU_hours": 0.57, "longest_run": "Our DFT code, PBEsol single point (18 atoms, 120 k-points): 37 s on 16 vCPUs (AMD EPYC)"}, {"method": "PBEsol", "program": "VASP 6.6.1", "values": {"formation energy": -0.243}, "volume_above_measured_percent": -0.4}, {"method": "revPBE", "program": "our DFT code", "caution": "Some of these results are doubtful; see the notes after them.", "values": {"formation energy": -0.226}, "volume_above_measured_percent": 60.7, "vCPU_hours": 0.82, "longest_run": "Our DFT code, revPBE relaxation (18 atoms, 25 k-points, 21 steps): 2.2 min on 16 vCPUs (AMD EPYC)"}, {"method": "RPBE", "program": "our DFT code", "caution": "Some of these results are doubtful; see the notes after them.", "values": {"formation energy": -0.215}, "volume_above_measured_percent": 63.7, "vCPU_hours": 0.49, "longest_run": "Our DFT code, RPBE relaxation (18 atoms, 25 k-points, 15 steps): 38 s on 16 vCPUs (AMD EPYC)"}], "GGAs with dispersion forces": [{"method": "BEEF-vdW", "program": "VASP 6.6.1", "values": {"formation energy": -0.21}, "volume_above_measured_percent": 22.3, "notes_on_the_results": {"notes": ["Its formation energy is from hcp Tl (space group P6_3/mmc), fcc Hg (space group Fm-3m, not its usual form; BEEF-vdW hardly binds mercury, so this is a much expanded insulator, and not the metal) and trigonal Se (space group P3_121)."]}}, {"method": "optB86b-vdW", "program": "VASP 6.6.1", "values": {"formation energy": -0.239}, "volume_above_measured_percent": 3.1}, {"method": "optB88-vdW", "program": "VASP 6.6.1", "values": {"formation energy": -0.242}, "volume_above_measured_percent": 7.0}, {"method": "PBE+D3", "program": "our DFT code", "values": {"formation energy": -0.251}, "volume_above_measured_percent": 1.8, "vCPU_hours": 0.51, "longest_run": "Our DFT code, PBE+D3 single point (18 atoms, 25 k-points, spin-polarised): 26 s on 4 vCPUs (AMD EPYC)"}, {"method": "rev-vdW-DF2", "program": "VASP 6.6.1", "values": {"formation energy": -0.239}, "volume_above_measured_percent": 4.2}, {"method": "revPBE+D3", "program": "our DFT code", "values": {"formation energy": -0.244}, "volume_above_measured_percent": -0.5, "vCPU_hours": 0.52, "longest_run": "Our DFT code, revPBE+D3 single point with band energies (18 atoms, 63 k-points, bands at 15 k-points): 42 s on 4 vCPUs (Intel Xeon)"}, {"method": "rVV10", "program": "VASP 6.6.1", "values": {"formation energy": -0.222}, "volume_above_measured_percent": 8.3}, {"method": "vdW-DF-cx", "program": "VASP 6.6.1", "values": {"formation energy": -0.234}, "volume_above_measured_percent": -0.3}, {"method": "vdW-DF2", "program": "VASP 6.6.1", "values": {"formation energy": -0.186}, "volume_above_measured_percent": 26.4}, {"method": "vdW-DF3-opt2", "program": "VASP 6.6.1", "values": {"formation energy": -0.235}, "volume_above_measured_percent": 2.8}], "meta-GGAs": [{"method": "LAK", "program": "VASP 6.6.1", "values": {"formation energy": -0.266}, "volume_above_measured_percent": 20.6}, {"method": "MS2", "program": "VASP 6.6.1", "values": {"formation energy": -0.245}, "volume_above_measured_percent": 2.2}, {"method": "OFR2", "program": "VASP 6.6.1", "notes": ["In our tests this functional took one or more elements, which it isn't run on, to energies that seem too low by over 0.1 eV per atom. A compound could do the same."], "values": {"formation energy": -0.298}, "volume_above_measured_percent": 1.6}, {"method": "revTPSS", "program": "VASP 6.6.1", "notes": ["In our tests this functional took one or more elements, which it isn't run on, to energies that seem too low by over 0.1 eV per atom. A compound could do the same."], "values": {"formation energy": -0.258}, "volume_above_measured_percent": 1.6}, {"method": "r²SCAN", "program": "our DFT code", "values": {"formation energy": -0.346, "cohesive energy": 2.09}, "volume_above_measured_percent": 7.4, "vCPU_hours": 0.43, "longest_run": "Our DFT code, r²SCAN single point (18 atoms, 25 k-points, spin-polarised): 29 s on 4 vCPUs (AMD EPYC)"}, {"method": "r²SCAN", "program": "VASP 6.6.1", "values": {"formation energy": -0.346, "cohesive energy": 2.08}, "volume_above_measured_percent": 7.3}, {"method": "r²SCAN", "program": "ABINIT 10.8.3", "values": {"formation energy": -0.34}, "volume_above_measured_percent": 7.3}, {"method": "r²SCAN+D3", "program": "our DFT code", "values": {"formation energy": -0.341}, "volume_above_measured_percent": 2.7, "vCPU_hours": 0.41, "longest_run": "Our DFT code, r²SCAN+D3 relaxation (18 atoms, 25 k-points, 11 steps): 32 s on 16 vCPUs (Intel Xeon)"}, {"method": "r²SCAN+D4", "program": "our DFT code", "values": {"formation energy": -0.341}, "volume_above_measured_percent": 4.1, "vCPU_hours": 0.52, "longest_run": "Our DFT code, r²SCAN+D4 single point (18 atoms, 25 k-points, spin-polarised): 31 s on 4 vCPUs (AMD EPYC)"}, {"method": "r²SCAN+rVV10", "program": "our DFT code", "values": {"formation energy": -0.333, "cohesive energy": 2.3}, "volume_above_measured_percent": 1.7, "vCPU_hours": 0.53, "longest_run": "Our DFT code, r²SCAN+rVV10 relaxation (18 atoms, 81 k-points, 2 steps): 38 s on 16 vCPUs (AMD EPYC)"}, {"method": "r²SCAN-L", "program": "VASP 6.6.1", "notes": ["In our tests this functional took one or more elements, which it isn't run on, to energies that seem too low by over 0.1 eV per atom. A compound could do the same."], "values": {"formation energy": -0.318}, "volume_above_measured_percent": 9.4}, {"method": "SCAN", "program": "VASP 6.6.1", "values": {"formation energy": -0.291}, "volume_above_measured_percent": 6.4}, {"method": "r²SCAN+rVV10, corrected for spin–orbit coupling", "program": "our DFT code", "structure_from": "r²SCAN+rVV10", "spin_orbit_shift_from": {"formation energy": "r²SCAN+rVV10+SOC in our DFT code"}, "values": {"formation energy": -0.312}, "vCPU_hours": 0.076, "longest_run": "Our DFT code, r²SCAN+rVV10+SOC single point with band energies (18 atoms, 15 k-points, bands at 10 k-points): 17 s on 16 vCPUs (AMD EPYC)"}, {"method": "r²SCAN, corrected for spin–orbit coupling", "program": "our DFT code", "structure_from": "r²SCAN", "spin_orbit_shift_from": {"formation energy": "r²SCAN+SOC in our DFT code"}, "values": {"formation energy": -0.327}, "vCPU_hours": 0.12, "longest_run": "Our DFT code, r²SCAN+SOC single point with band energies (18 atoms, 15 k-points, bands at 12 k-points): 27 s on 16 vCPUs (Intel Xeon)"}], "hybrid functionals": [{"method": "B3LYP", "program": "our DFT code", "caution": "Some of these results are doubtful; see the notes after them.", "values": {"formation energy": -0.312}, "volume_above_measured_percent": 35.3, "vCPU_hours": 3.4, "longest_run": "Our DFT code, B3LYP relaxation (18 atoms, 15 k-points, 12 steps): 5.8 min on 16 vCPUs (AMD EPYC)"}, {"method": "HSE06", "program": "our DFT code", "values": {"formation energy": -0.35}, "volume_above_measured_percent": 13.2, "vCPU_hours": 1.6, "longest_run": "Our DFT code, HSE06 relaxation (18 atoms, 15 k-points, 8 steps): 2.1 min on 16 vCPUs (AMD EPYC)"}, {"method": "HSE06", "program": "VASP 6.6.1", "values": {"formation energy": -0.356}, "volume_above_measured_percent": 14.3}, {"method": "HSE06+D3", "program": "our DFT code", "values": {"formation energy": -0.327}, "volume_above_measured_percent": -2.5, "vCPU_hours": 1.9, "longest_run": "Our DFT code, HSE06+D3 relaxation (18 atoms, 15 k-points, 8 steps): 2.7 min on 16 vCPUs (AMD EPYC)"}, {"method": "HSEsol", "program": "our DFT code", "values": {"formation energy": -0.332}, "volume_above_measured_percent": 1.4, "vCPU_hours": 6.7, "longest_run": "Our DFT code, HSEsol relaxation (18 atoms, 15 k-points, 7 steps): 19 min on 16 vCPUs (AMD EPYC)"}, {"method": "PBE0", "program": "our DFT code", "values": {"formation energy": -0.362}, "volume_above_measured_percent": 12.3, "vCPU_hours": 2.0, "longest_run": "Our DFT code, PBE0 relaxation (18 atoms, 15 k-points, 8 steps): 3.6 min on 16 vCPUs (AMD EPYC)"}, {"method": "r²SCAN0", "program": "our DFT code", "values": {"formation energy": -0.415}, "volume_above_measured_percent": 7.8, "vCPU_hours": 1.4, "longest_run": "Our DFT code, r²SCAN0 relaxation (18 atoms, 15 k-points, 8 steps): 2.3 min on 16 vCPUs (AMD EPYC)"}, {"method": "r²SCANh", "program": "our DFT code", "values": {"formation energy": -0.373}, "volume_above_measured_percent": 7.5, "vCPU_hours": 1.4, "longest_run": "Our DFT code, r²SCANh relaxation (18 atoms, 15 k-points, 7 steps): 1.8 min on 16 vCPUs (AMD EPYC)"}, {"method": "HSE06, corrected for spin–orbit coupling", "program": "our DFT code", "structure_from": "HSE06", "spin_orbit_shift_from": {"formation energy": "r²SCAN+SOC in our DFT code"}, "values": {"formation energy": -0.331}, "vCPU_hours": 1.7, "longest_run": "Our DFT code, HSE06+SOC single point with band energies (18 atoms, 9 k-points, bands at 1 k-point): 3.1 min on 32 vCPUs (AMD EPYC)"}]}, "notes_on_the_results": {"notes_on_several_methods": [{"methods": ["BLYP", "revPBE", "RPBE", "B3LYP"], "note": "Its relaxation moved far from the starting structure, so its bonding may differ from the real crystal's."}, {"methods": ["RPBE", "vdW-DF2", "LAK", "r²SCAN-L"], "note": "Its formation energy is from hcp Tl (space group P6_3/mmc), fcc Hg (space group Fm-3m, not its usual form) and trigonal Se (space group P3_121)."}]}}